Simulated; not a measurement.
{"formula": "CuZnGa3", "space_group": "P-1", "property": "plasma frequency and Fermi velocity", "method": {"name": "r²SCAN", "program": "The DFT code and BoltzTraP2 26.3.1", "known_error": "In our tests on 28 metals, its plasma frequencies missed the measured ones by 13% in the median and were mostly too high, most of all in the magnets Fe and FeSn, at 1.7 and 2.6 times the measured."}, "notes": ["BoltzTraP2 interpolated the bands from 1816 irreducible k-points. The sums over the Fermi surface are at 300 K, without spin–orbit coupling. The plasma frequency is Drude's, unscreened. All electrons are taken to have one mean free path λ, which isn't calculated. Correlations that make electrons heavier are left out.", "The remaining notes are on the crystal's structure and ground state.", "The crystal's structure is within 0.1 Å of space group C2/m."], "caution": "The crystal's structure or ground state is in some doubt; see the notes after the results.", "structure": {"cell": {"a": 4.099, "b": 6.34, "c": 8.46, "alpha": 66.66, "beta": 61.24, "gamma": 71.29}, "sites": [["Cu", "2i", 0.1703, 0.3322, 0.4142], ["Zn", "2i", 0.171, 0.1279, 0.0156], ["Ga", "2i", 0.1549, 0.7298, 0.2311], ["Ga", "2i", 0.1775, 0.9326, 0.6067], ["Ga", "2i", 0.1763, 0.5291, 0.8095]], "relaxed_in": "r²SCAN", "starting_structure": "a calculated one from the Alexandria database"}, "values": {"plasma_frequency_eV": 5.68, "rms_fermi_velocity_1e5_m_per_s": 9.94, "resistivity_times_mean_free_path_1e-16_ohm_m2": 15.7, "lowest_plasma_frequency_eV": 4.96, "highest_plasma_frequency_eV": 6.44, "resistivity_times_mean_free_path_along_best_axis_1e-16_ohm_m2": 12.7, "resistivity_times_mean_free_path_along_worst_axis_1e-16_ohm_m2": 20.2}, "ground_state": {"method": "r²SCAN", "program": "dft", "energy_above_hull_meV_per_atom": 48, "magnetic_order": "none"}, "notes_on_the_results": {"notes": ["The plasma frequency is 6.44 eV normal to the ac plane, 5.55 along a and 4.96 at 18° from the normal to the ab plane, with a root mean square of 5.68. On their own k-mesh, these sums have 0.22 states per eV and atom at the Fermi level.", "The resistivity times λ is 12.7 × 10⁻¹⁶ Ω m² at 3° from the normal to the ac plane, 15.8 at 2° from a and 20.2 at 20° from the normal to the ab plane, with a harmonic mean of 15.7.", "The remaining notes are on the crystal's structure and ground state.", "The crystal's relaxation moved far from the starting structure."]}, "run_times": {"this_property": ["r²SCAN single point with band energies, 5 runs (10 atoms, 288 k-points): from 10 s (bands at 232 k-points) to 50 s (bands at 1,816 k-points) on 16 vCPUs, summing to 2.2 min.", "BoltzTraP2, band interpolation and Boltzmann transport, 3 runs (10 atoms): from 10 s (5 bands, 232 irreducible k-points) to 25 s (6 bands, 1,816 irreducible k-points) on 4 vCPUs (AMD EPYC), summing to 48 s.", "Together these used 39 vCPU-minutes."]}}